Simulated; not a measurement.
{"material": "anatase TiO₂ with 3 Ga for Ti and 1 interstitial Ga in 12 formula units, in the lowest arrangement found, stress-free", "wanted": "its permittivity, soft modes and gap, as a capacitor's dielectric", "series": ["anatase TiO₂ with 3 M for Ti and 1 interstitial M in 12 formula units, in the lowest arrangement found, stress-free: M changes", "anatase TiO₂ with n times 3 Ga for Ti and 1 interstitial Ga, in the lowest arrangement found, stress-free: the share changes"], "method": "Plane-wave PAW DFT in VASP 6.6.1 (a patched build, r10), at 0 K and without spin, in a neutral periodic cell, Ti₉Ga₄O₂₄. It has a cutoff of 600 eV, mostly the GW potentials, a correction for Pulay stress, and 16 k-points, moved a quarter of a step off Γ. The learned potential PET-MAD relaxed all 120 distinct arrangements of the added and missing atoms. It then searched for distortions from 222 shaken starts, and PBEsol relaxed its lowest 6 minima and went on from the lowest. The arrangements had two searches, of which the second and longer favoured symmetric ones, and replaced the first only if PBEsol put it 3 meV per formula unit lower. As the cell repeats, its added Ga atoms form endless rows of sites under 4 Å apart. Each functional relaxed the atoms and the lattice itself, and went on downhill wherever a vibration at Γ was unstable, alone or with a strain, whose stiffness was taken from the learned potential. So only distortions with this cell's period were tried. Force constants are by central differences: along all 108 directions in PBEsol, and along the soft and polar ones (22 in r²SCAN+rVV10 and 18 in the LDA) in the others, with PBEsol's between the rest. Optical permittivities and Born charges are by perturbation theory, which VASP doesn't have for meta-GGAs. So each permittivity that is labelled r²SCAN+rVV10 has that functional's structure and forces, but PBEsol's optical part and Born charges on that structure. For fields of 1 MV/cm, the atoms are relaxed at fixed strain under the field's forces on their zero-field Born charges, with the symmetry that the field leaves. Gaps are on a finer mesh through Γ. A hybrid's is for the r²SCAN+rVV10 structure, as PBEsol's gap there plus the hybrid's change from it on a coarse mesh. The dielectric-dependent hybrid is PBE0 with its share of exact exchange set to 1 over PBEsol's mean optical permittivity there. In r²SCAN+rVV10 the force on an atom of Ga has a numerical ripple as it crosses the real-space grid. That was measured by sliding the whole crystal rigidly, at one k-point, and taken off the force constants, though some of it remains in the structure and in the values in a field. ", "definitions": "Permittivities are relative and at fixed strain, for one domain with classical ions at 0 K, and have no part from moving walls, hopping defects or carriers. a, b and c are the conventional axes of the ideal anatase structure, as this cell deforms them. Where it shears them, values along a, b and c are along the three perpendicular directions that lie nearest to them. A mean is a third of the trace. A numerical range is for every force constant being 0.1 eV/Å² stiffer or softer, and a permittivity is given as over a value where a direction that carries a dipole is too flat to resolve. The permittivity between two fields is the change in electric displacement over the change in field, each applied to the relaxed cell. An axis's soft mode is the lowest transverse vibration that gives at least a tenth of the ions' permittivity along it, or else the one that gives most. Where several give about a tenth, a slight change in the forces can change which that is. A negative frequency is an imaginary one. A polar distortion is one that allows a polarisation which the ions on their ideal sites wouldn't, and may be only a dopant's off-centring. Shifts are from the nearest ideal sites, less the anions' mean shift. Their polarisation has no part from the electrons, and includes that of the atoms that move around a dopant or vacancy, which isn't ferroelectricity. Space groups hold within 0.012 Å, and coordinations are Hoppe's effective ones. A cell's framework is the bonds of the cations on Ti's sites, up to 1.3 times each one's mean length. The cell counts as its phase while it keeps most of the ideal framework's bonds, gains few others, and keeps roughly its shape, so it may be tilted, distorted, or rebuilt around a dopant.", "known_errors": ["Against measurements, where the first method is judged by marks that were set beforehand. In these checks alone, a cell with any polar distortion counts as having a 1/ε of 0, since none of the measured crystals is ferroelectric.", "1/ε of rutile, anatase, SnO₂ and GeO₂ at room temperature, in r²SCAN+rVV10, PBEsol and the LDA: 7 values are off by a mean 27%, 31% and 21%, or with signs −23%, −31% and −19% (mark 20%). That misses.", "1/ε of rutile, titanates and BaZrO₃ under 50 K, in r²SCAN+rVV10, PBEsol and the LDA: 6 values are off by a mean 32%, 49% and 31%, or with signs −27%, −49% and −2.7% (mark 20%). That misses.", "1/ε between undoped oxides or their axes, in r²SCAN+rVV10, PBEsol and the LDA: 20 changes are off by 23%, 24% and 26% of their mean size (mark 50%); the sign is right in 20, 20 and 20 of 20 (mark 80%). That passes. Scored again afterwards, with each polar cell's own permittivity: 20 changes are off by 24%, 26% and 26% of their mean size; the sign is right in 20, 19 and 20 of 20.", "1/ε with doping or alloying, in rutile, perovskites and MgO, where Al in rutile has only a sign, in r²SCAN+rVV10, PBEsol and the LDA: 7 changes are off by 132%, 122% and 136% of their mean size (mark 50%); the sign is right in 8, 5 and 7 of 10 (mark 80%). That misses. Scored again afterwards, with each polar cell's own permittivity: 7 changes are off by 62%, 72% and 63% of their mean size; the sign is right in 8, 6 and 7 of 10.", "SrTiO₃'s permittivity between ±1 MV/cm at room temperature, from a fit that is probably extrapolated, and which of two directions in rutile a field lowers more, in r²SCAN+rVV10, PBEsol and the LDA: 1 value is off by 39%, 54% and 17%, or with signs 39%, 54% and 17% (mark 30%); the sign is right in 1, 1 and 1 of 1 (mark 100%). That misses.", "Undoped oxides' soft modes at room temperature, in r²SCAN+rVV10, PBEsol and the LDA: 11 values are off by a mean 17%, 27% and 15%, or with signs −14%, −27% and −9% (mark 15%). That misses.", "Undoped oxides' lattice constants at room temperature, in r²SCAN+rVV10, PBEsol and the LDA: 12 values are off by a mean 0.2%, 0.3% and 1.2%, or with signs −0.2%, −0.3% and −1.2% (mark 0.5%). That passes.", "Undoped oxides' optical permittivity, which for the first method is PBEsol's on its structure, in r²SCAN+rVV10, PBEsol and the LDA: 7 values are off by a mean 15%, 16% and 15%, or with signs 15%, 16% and 15% (mark 10%). That misses.", "Undoped oxides' gaps, mostly optical ones, in HSE06, the dielectric-dependent hybrid, r²SCAN+rVV10, PBEsol and the LDA: 18 values are off by a mean 8%, 6%, 29%, 42% and 40%, or with signs −2.6%, 3.0%, −29%, −42% and −40% (mark 10%); 11 changes are off by 38%, 20%, 38%, 48% and 43% of their mean size (mark 50%); the sign is right in 10, 11, 10, 9 and 10 of 11 (mark 80%). That passes.", "A ferroelectric cell's permittivity is that of one frozen domain. So a dopant or strain that makes it more polar can lower it here, and yet raise it at room temperature, by bringing the Curie point nearer. No such permittivity has a check against measurements.", "A finer k-mesh moved a soft mode's force constant by up to 0.1 eV/Å² in rutile, anatase and SrTiO₃, which is about 3% of a permittivity of 100, and 30% of one of 1,000. Equivalent axes can differ by as much. Four cases were repeated whole on finer meshes, which moved their gaps by under 1%.", "In the first 63 repeats in Quantum ESPRESSO, with other potentials, PBEsol's 1/ε differed by a median 3%. Soft crystals differed more: KTaO₃'s permittivity was about 330 here and 2,500 there, and BaO's 109 and 75.", "A doped cell is one arrangement, and not an average over them. So the arrangement, and the cell's shape, can decide the sign of a change, and of a trend with the share.", "The learned potential slightly favours polar forms. Of the first 135 cells that were searched again from another seed, two ended lower, by 1 and 4 meV per formula unit. "], "static_permittivity_along_a_b_c": {"r²SCAN+rVV10": [47.9, 40.8, 22.6], "PBEsol": [57.0, 41.6, 23.3], "LDA": [41.4, 36.4, 22.4]}, "mean_static_permittivity": {"r²SCAN+rVV10": 37.1, "PBEsol": 40.6, "LDA": 33.4}, "optical_permittivity_along_a_b_c": {"PBEsol on the r²SCAN+rVV10 structure": [5.85, 5.83, 5.54], "PBEsol": [5.81, 5.81, 5.51], "LDA": [5.85, 5.83, 5.54]}, "along a (the most polarisable axis in PBEsol)": {"static_permittivity's_numerical_range": {"r²SCAN+rVV10": [46.6, 49.4], "PBEsol": [54.6, 59.9], "LDA": [40.5, 42.3]}, "permittivity_between_fields_of_±1_MV_per_cm": {"r²SCAN+rVV10": 46.5, "PBEsol": 52.5, "LDA": 40.7}, "polarisation_gained_in_each_field_uC_per_cm2": {"r²SCAN+rVV10": [3.86, 4.2], "PBEsol": [4.36, 4.77], "LDA": [3.49, 3.55]}, "energy_stored_in_each_field_J_per_cm3": {"r²SCAN+rVV10": [1.87, 2.07], "PBEsol": [2.07, 2.3], "LDA": [1.72, 1.75]}}, "soft_mode_along_a_b_c_per_cm": {"r²SCAN+rVV10": [84, 254, 308], "PBEsol": [75, 245, 386], "LDA": [252, 254, 309]}, "its_share_of_the_ions'_permittivity": {"r²SCAN+rVV10": [0.2, 0.26, 0.16], "PBEsol": [0.34, 0.23, 0.1], "LDA": [0.19, 0.27, 0.19]}, "the_cell's_lowest_and_highest_optical_vibration_per_cm": {"PBEsol": [75, 831]}, "gap_eV": {"r²SCAN+rVV10": 2.79, "PBEsol": 2.41, "LDA": 2.4, "HSE06": 3.98, "dielectric-dependent hybrid": 4.0}, "dielectric-dependent_hybrid's_share_of_exact_exchange": 0.174, "space_group": {"r²SCAN+rVV10": "P1, whose arrangement is itself polar", "PBEsol": "P1, whose arrangement is itself polar", "LDA": "P1, whose arrangement is itself polar"}, "a_b_c_A": {"r²SCAN+rVV10": [3.815, 3.835, 9.452], "PBEsol": [3.815, 3.823, 9.54], "LDA": [3.78, 3.803, 9.412]}, "angles_deg": {"r²SCAN+rVV10": [89.9, 90.1, 89.9], "PBEsol": [89.8, 90.1, 89.8], "LDA": [89.9, 90.2, 89.8]}, "volume_per_formula_unit_A3": {"r²SCAN+rVV10": 34.57, "PBEsol": 34.78, "LDA": 33.82}, "mean_polar_shift_of_Ti_along_a_b_c_A": {"r²SCAN+rVV10": [-0.004, -0.019, 0.016], "PBEsol": [-0.005, -0.014, 0.024], "LDA": [-0.005, -0.017, 0.016]}, "polarisation_of_the_ions'_shifts_by_formal_charges_uC_per_cm2": {"r²SCAN+rVV10": 9.0, "PBEsol": 10.0, "LDA": 9.2}, "what_explains_them_in_r²SCAN+rVV10": {"by_element": {"Ti": {"mean_bond_A": 1.943, "shortest_bond_A": 1.797, "coordination": 5.7, "largest_shift_A": 0.19, "mean_PBEsol_born_charge_along_a_b_c_e": [5.84, 5.74, 5.31]}, "Ga": {"mean_bond_A": 1.951, "shortest_bond_A": 1.886, "coordination": 5.6, "largest_shift_A": 0.51, "mean_PBEsol_born_charge_along_a_b_c_e": [3.7, 3.78, 3.43]}, "O": {"largest_shift_A": 0.32, "mean_PBEsol_born_charge_along_a_b_c_e": [-2.81, -2.78, -2.56]}}, "framework's_bonds": {"ideal": 72, "lost": 0, "new": 0}, "valence_edge": {"over_the_mean_potential_at_the_oxygen_cores_eV": 122.46, "elements'_shares": {"O": 0.96}}, "conduction_edge": {"over_the_mean_potential_at_the_oxygen_cores_eV": 125.24, "elements'_shares": {"Ti": 0.92, "O": 0.07}}}, "changes": {"from": "anatase TiO₂, stress-free", "1000 over the mean static permittivity": {"r²SCAN+rVV10": 6.0, "PBEsol": 5.3, "LDA": 7.5, "methods_agree_on_the_sign": "yes"}, "the permittivity between fields of ±1 MV/cm along the most polarisable axis": {"r²SCAN+rVV10": -10.8, "PBEsol": -10.1, "LDA": -12.4, "methods_agree_on_the_sign": "yes"}, "the gap, in eV": {"r²SCAN+rVV10": 0.24, "PBEsol": 0.27, "LDA": 0.29, "HSE06": 0.29, "dielectric-dependent hybrid": 0.5, "methods_agree_on_the_sign": "yes"}}, "r²SCAN+rVV10_structure": {"cell_A": [[7.629, 0.009, -0.009], [1.908, 5.757, 4.726], [1.895, -5.748, 4.721]], "fractional_positions": {"Ti": "0.0001 0.3231 0.6812; 0.0044 0.9918 0.9999; 0.5043 0.3313 0.6685; 0.3918 0.0709 0.4231; 0.4996 0.0013 0.9935; 0.4934 0.6689 0.3354; 0.3771 0.7413 0.7515; 0.8534 0.4313 0.0797; 0.8737 0.7563 0.7453", "Ga": "0.0041 0.6790 0.3214; 0.3776 0.4264 0.0767; 0.8690 0.0725 0.4249; 0.0976 0.3029 0.3008", "O": "0.1071 0.1205 0.4525; 0.1049 0.4583 0.1235; 0.4016 0.5437 0.8702; 0.2736 0.2814 0.6312; 0.4796 0.2071 0.8791; 0.6048 0.1248 0.4521; 0.3650 0.2178 0.2194; 0.3934 0.8724 0.5432; 0.2774 0.6359 0.2839; 0.2711 0.9584 0.9597; 0.4809 0.5384 0.5410; 0.6070 0.4466 0.1234; 0.1057 0.7864 0.7942; 0.4886 0.8811 0.2064; 0.8940 0.5408 0.8636; 0.7715 0.2815 0.6327; 0.9779 0.2061 0.8809; 0.9133 0.2221 0.2172; 0.8986 0.8618 0.5424; 0.7672 0.6277 0.2821; 0.7739 0.9579 0.9467; 0.9984 0.5044 0.5088; 0.6029 0.7923 0.7904; 0.9705 0.8854 0.2033"}}, "run_times": ["a search with the learned potential PET-MAD (37 atoms): 332 s on 16 vCPUs (AMD EPYC).", "a search with the learned potential PET-MAD (37 atoms): 288 s on 32 vCPUs (AMD EPYC).", "PBEsol relaxation in VASP, 7 runs (37 atoms): 396 to 1,012 s each on 32 vCPUs (AMD EPYC).", "PBEsol forces on displaced atoms in VASP, 22 runs (37 atoms): 926 to 2,723 s each on 32 vCPUs (AMD EPYC, Intel Xeon).", "r²SCAN+rVV10 relaxation in VASP, 2 runs (37 atoms): 2,396 to 2,560 s each on 32 vCPUs (AMD EPYC).", "PBEsol permittivity and Born charges by perturbation theory in VASP, 2 runs (37 atoms): 1,877 to 2,537 s each on 32 vCPUs (AMD EPYC, Intel Xeon).", "r²SCAN+rVV10 forces on displaced atoms in VASP, 15 runs (37 atoms): 962 to 1,915 s each on 32 vCPUs (AMD EPYC, Intel Xeon).", "r²SCAN+rVV10 forces on a crystal that slides across the grid in VASP, 6 runs (37 atoms): 1,155 to 2,577 s each on 16 vCPUs (AMD EPYC, Intel Xeon).", "r²SCAN+rVV10 relaxation under constant forces in VASP, 2 runs (37 atoms): 1,882 to 1,930 s each on 32 vCPUs (AMD EPYC, Intel Xeon).", "r²SCAN+rVV10 levels on a fine mesh in VASP (37 atoms): 999 s on 32 vCPUs (AMD EPYC).", "PBEsol relaxation under constant forces in VASP, 2 runs (37 atoms): 391 to 431 s each on 32 vCPUs (Intel Xeon).", "PBEsol levels on a fine mesh in VASP, 2 runs (37 atoms): 368 to 576 s each on 32 vCPUs (AMD EPYC).", "LDA relaxation in VASP (37 atoms): 995 s on 32 vCPUs (Intel Xeon).", "LDA forces on displaced atoms in VASP, 5 runs (37 atoms): 533 to 1,172 s each on 32 vCPUs (AMD EPYC, Intel Xeon).", "LDA permittivity and Born charges by perturbation theory in VASP (37 atoms): 1,778 s on 32 vCPUs (AMD EPYC).", "LDA relaxation under constant forces in VASP, 2 runs (37 atoms): 240 to 637 s each on 32 vCPUs (AMD EPYC, Intel Xeon).", "LDA levels on a fine mesh in VASP (37 atoms): 443 s on 32 vCPUs (Intel Xeon).", "HSE06 single point in VASP (37 atoms): 1,062 s on 32 vCPUs (AMD EPYC).", "dielectric-dependent hybrid single point in VASP (37 atoms): 889 s on 32 vCPUs (AMD EPYC)."]}